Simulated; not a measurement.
{"formula": "LaEu2PdPt2Pb3", "space_group": "Amm2", "property": "orbital make-up of the electronic states", "method": {"name": "r²SCAN, with Löwdin's projections of the states", "program": "our DFT code", "known_error": "In our tests on 61 crystals, our DFT code and VASP agreed within 0.05 eV on a centre and 1 point on a share nine times in ten, but another choice of orbitals often changes a share by 10 to 60% of itself, and typically moves a centre by 0.1 eV, or by 0.3 for an early metal's d and 0.7 for a metal's p."}, "notes": ["Our DFT code projects the states on free atoms' orbitals, made orthogonal by Löwdin's method, and our own script averages over energy, so counts and shares are approximate.", "A shell's centre is the mean energy of the middle 80% of its filled states, over all its element's atoms, and its marks are the means around their 10% and 90% points. Its count includes its share of the bonds, so a formally empty shell has one too.", "Energies are from the Fermi level, and states are counted down to −12 eV, or −17 for La 5d, Eu 5d, Pb 6s and Pb 6p. A shell may have gaps between its marks, so its centre is a mean and needn't be a level. Weight in a distant band can pull a mark far out, and the centre too.", "Densities of states are of both spins, and are converged to about 5%, except beside narrow peaks and in dips. Those at the Fermi level are averaged over about 0.1 eV, so beside a steep edge they take in its tail.", "The rest of the states lies in shells that aren't named, such as most elements' outer s, or in no orbital, as between the atoms. Most metals' empty p shells aren't projected on, so their neighbours' counts and shares take in part of that weight.", "The d shells of La and Eu are wide enough to take in part of the neighbours' states, so their weight in the filled states and at the Fermi level can be too high.", "The f shell of La is empty in the free atom, so its count is mixed in from other states, and its weight in the filled states and at the Fermi level depends much on the projection.", "These states are calculated without spin–orbit coupling, which would split Eu 4f, Pb 6p and Pt 5d.", "The remaining notes are on the crystal's structure and ground state.", "r²SCAN puts Eu's filled 4f levels too high, which narrows the gap of a compound of divalent Eu or closes it, and its volume can be 5% too small.", "r²SCAN can choose the wrong magnetic order in a metal."], "values": {"filled_shells": {"La 5d": {"electrons_per_atom": 2.1, "centre_eV": -2.62, "lower_mark_eV": -6.3, "upper_mark_eV": -0.3}, "La 4f": {"electrons_per_atom": 0.2, "centre_eV": -1.99, "lower_mark_eV": -3.7, "upper_mark_eV": -0.2}, "Eu 5d": {"electrons_per_atom": 1.7, "centre_eV": -2.96, "lower_mark_eV": -8.2, "upper_mark_eV": -0.4}, "Eu 4f": {"electrons_per_atom": 6.8, "centre_eV": -0.32, "lower_mark_eV": -0.5, "upper_mark_eV": -0.2}, "Pd 4d": {"electrons_per_atom": 9.3, "centre_eV": -3.18, "lower_mark_eV": -4.1, "upper_mark_eV": -2.1}, "Pt 5d": {"electrons_per_atom": 9.0, "centre_eV": -3.06, "lower_mark_eV": -3.8, "upper_mark_eV": -2.1}, "Pb 6s": {"electrons_per_atom": 1.5, "centre_eV": -8.85, "lower_mark_eV": -10.0, "upper_mark_eV": -4.5}, "Pb 6p": {"electrons_per_atom": 2.6, "centre_eV": -2.51, "lower_mark_eV": -4.8, "upper_mark_eV": -0.4}}, "states_at_the_fermi_level_per_eV_per_atom": 0.87, "mean_states_per_eV_per_atom_in_ranges_from_the_fermi_level": {"−1.5 to 0 eV": 1.51, "−0.3 to 0 eV": 2.4, "0 to 0.3 eV": 0.52, "0 to 1.5 eV": 0.48}, "shares_at_the_fermi_level_percent": {"Eu 4f": 36, "Pb 6p": 23, "Eu 5d": 13, "La 5d": 9, "Pt 5d": 6, "Pd 4d": 3, "Pb 6s": 2, "La 4f": 1, "the rest": 6}, "states_at_the_fermi_level_per_eV_per_atom_of_its_element": {"La 5d": 0.71, "La 4f": 0.085, "Eu 5d": 0.53, "Eu 4f": 1.41, "Pd 4d": 0.27, "Pt 5d": 0.22, "Pb 6s": 0.041, "Pb 6p": 0.61}}, "structure": {"cell": {"a": 4.071, "b": 13.661, "c": 7.96}, "sites": [["La", "2a", 0, 0, 0], ["Eu", "4d", 0, 0.2052, 0.3799], ["Pd", "2a", 0, 0, 0.592], ["Pt", "4e", 0.5, 0.1613, 0.0801], ["Pb", "2b", 0.5, 0, 0.3354], ["Pb", "4e", 0.5, 0.1317, 0.7109]], "relaxed_in": "r²SCAN", "starting_structure": "a calculated one from the Open Quantum Materials Database"}, "ground_state": {"method": "r²SCAN", "program": "our DFT code", "energy_above_hull_meV_per_atom": 0, "magnetic_order": "antiferromagnetic"}, "notes_on_the_results": {"notes": ["Within 1.5 eV of the Fermi level the density of states, per eV and atom and averaged over about 0.1 eV, is highest (5.99) at −0.30 eV. It stays above half of that from −0.42 to −0.18 eV. Within 1.5 eV of the Fermi level it is lowest (0.34) at +0.80 eV."]}, "run_times": {"this_property": ["Our DFT code, r²SCAN single point with density of states (18 atoms, 135 k-points, 720-point k-mesh for the density of states, spin-polarised): 3.8 min on 16 vCPUs (Intel Xeon)."]}}